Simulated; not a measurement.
{"formula": "Cu2Zn3(SO4)2(OH)6·4H2O", "space_group": "P-1", "property": "band gap and magnetic moments under pressure", "method": {"name": "r²SCAN, from cells of slightly less and more volume with the shape and atoms relaxed, at 0 K", "program": "dft", "known_error": "In our tests of r²SCAN on nine mostly stiff crystals without moments, the gap's dE/d ln V was on average 1.0 eV from the measured one and its dE/dP 7 meV per GPa, though a soft crystal's error per GPa can be many times that, and those tests say nothing of a magnet's slopes."}, "notes": ["The remaining notes are on the crystal's structure and ground state.", "r²SCAN can choose the wrong magnetic order, or give one to a crystal that really has none."], "caution": "Some of these results are doubtful; see the notes after them.", "values": {"gap_slope_with_pressure_meV_per_GPa": -18.2, "gap_slope_with_log_volume_eV": 0.75, "least_direct_gap_slope_with_log_volume_eV": 0.82, "log_moment_slope_with_log_volume": 0.02, "hydrostatic_bulk_modulus_GPa": 41.3}, "structure": {"cell": {"a": 5.387, "b": 6.344, "c": 10.511, "alpha": 94.97, "beta": 88.8, "gamma": 90.39}, "sites": [["Cu", "1a", 0, 0, 0], ["Cu", "1c", 0, 0.5, 0], ["Zn", "1b", 0, 0, 0.5], ["Zn", "2i", 0.49, 0.7498, 0.0037], ["H", "2i", 0.1041, 0.7879, 0.1792], ["H", "2i", 0.1827, 0.3347, 0.6362], ["H", "2i", 0.2177, 0.6468, 0.4351], ["H", "2i", 0.3257, 0.4977, 0.8219], ["H", "2i", 0.3095, 0.9899, 0.8191], ["H", "2i", 0.345, 0.73, 0.5657], ["H", "2i", 0.4142, 0.1994, 0.5861], ["S", "2i", 0.2319, 0.2971, 0.2807], ["O", "2i", 0.0707, 0.4715, 0.3353], ["O", "2i", 0.1344, 0.7658, 0.0881], ["O", "2i", 0.1511, 0.0942, 0.3283], ["O", "2i", 0.21, 0.2762, 0.1387], ["O", "2i", 0.2419, 0.1904, 0.618], ["O", "2i", 0.2834, 0.7746, 0.4842], ["O", "2i", 0.3203, 0.4839, 0.9129], ["O", "2i", 0.3219, 0.997, 0.9109], ["O", "2i", 0.4931, 0.3457, 0.3129]], "relaxed_in": "r²SCAN", "starting_structure": "a measured one from the Crystallography Open Database"}, "ground_state": {"method": "r²SCAN", "program": "dft", "energy_above_hull_meV_per_atom": 2, "band_gap_eV": 1.88, "magnetic_order": "ferrimagnetic"}, "notes_on_the_results": {"notes": ["With 2% less and more volume (steps of 0.02 in ln V), and the shape and atoms relaxed, in the same magnetic order, the pressure changes by +0.87 and −0.78 GPa, which is a bulk modulus of 41.3 GPa. Each 1% of volume changes a by 0.30%, b by 0.19% and c by 0.50%, and the angles too.", "The r²SCAN gap changes by −17 meV when squeezed and by +13 meV when stretched, so dE/d ln V is 0.75 eV and dE/dP is −18.2 meV per GPa.", "The least direct gap changes by −19 meV when squeezed and by +14 meV when stretched, so its dE/d ln V is 0.82 eV and its dE/dP is −19.8 meV per GPa.", "The integral of the spin density's size, which is 0.05 μB per atom, changes by −0.04% when squeezed and by +0.03% when stretched, so d ln m/d ln V is 0.02.", "A slope of under 1 eV in the volume is within the method's error, so even its sign is unsure.", "The remaining notes are on the crystal's structure and ground state.", "Its opposed Cu moments are equal, as in an antiferromagnet, and it counts as ferrimagnetic only because no symmetry relates their sites.", "Without a U, the gap in r²SCAN of a compound with moments on an open d shell can be several times too narrow."]}, "run_times": {"this_property": ["r²SCAN relaxation in a fixed cell, 11 runs (39 atoms, 120 k-points, spin-polarised): from 58 s (4 steps) to 1.9 min (7 steps) on 16 vCPUs (AMD EPYC), summing to 15 min.", "r²SCAN single point with band energies, 3 runs (39 atoms, 120 k-points, bands at 64 k-points, spin-polarised): 26 to 52 s each on 16 vCPUs (AMD EPYC), summing to 2.0 min.", "Together these used 4.7 vCPU-hours."]}}